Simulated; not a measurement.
{"formula": "ScVFe4", "space_group": "F-43m", "property": "plasma frequency and Fermi velocity", "method": {"name": "r²SCAN", "program": "The DFT code and BoltzTraP2 26.3.1", "known_error": "In our tests on 28 metals, its plasma frequencies missed the measured ones by 13% in the median and were mostly too high, most of all in the magnets Fe and FeSn, at 1.7 and 2.6 times the measured."}, "notes": ["BoltzTraP2 interpolated the bands from 104 irreducible k-points. The sums over the Fermi surface are at 300 K, without spin–orbit coupling. The plasma frequency is Drude's, unscreened. All electrons are taken to have one mean free path λ, which isn't calculated. Correlations that make electrons heavier are left out.", "These are the figures of the magnetic order that is given, and can change much with that order.", "The remaining notes are on the crystal's structure and ground state.", "r²SCAN puts the magnetic metals Cr, Fe and Co too low in energy beside many of their compounds, so one that has been made can seem unstable, most of all where that element is among its competing phases.", "r²SCAN can give a metal moments that are too large, or that the real one lacks, and can choose the wrong order."], "structure": {"cell": {"a": 6.915}, "sites": [["Sc", "4a", 0, 0, 0], ["V", "4c", 0.25, 0.25, 0.25], ["Fe", "16e", 0.6248, 0.6248, 0.6248]], "relaxed_in": "r²SCAN", "starting_structure": "a calculated one from the Alexandria database"}, "values": {"plasma_frequency_eV": 3.81, "rms_fermi_velocity_1e5_m_per_s": 3.28, "resistivity_times_mean_free_path_1e-16_ohm_m2": 12.5, "spin_polarisation_of_current_percent": 28}, "ground_state": {"method": "r²SCAN", "program": "dft", "energy_above_hull_meV_per_atom": 51, "magnetic_order": "ferrimagnetic"}, "notes_on_the_results": {"notes": ["The mean plasma frequency is 3.05 eV for the majority spin and 2.29 eV for the minority spin, which add in squares. In these sums the two spins have 0.21 and 0.51 states per eV and atom, with root-mean-square velocities of 4.88 and 2.34 × 10⁵ m/s. With one relaxation time, the current's spin polarisation is 28%, in favour of the majority spin."]}, "run_times": {"this_property": ["r²SCAN single point with band energies, 2 runs (6 atoms, 10×10×10 k-mesh, spin-polarised): 22 s (bands at 45 k-points) and 27 s (bands at 104 k-points) on 4 vCPUs (AMD EPYC).", "r²SCAN single point with band energies (6 atoms, 10×10×10 k-mesh, bands at 320 k-points, spin-polarised): 21 s on 16 vCPUs (AMD EPYC).", "BoltzTraP2, band interpolation and Boltzmann transport, 2 runs (6 atoms, 12 bands): 9 s (104 irreducible k-points) and 11 s (45 irreducible k-points) on 4 vCPUs (AMD EPYC).", "Together these used 10 vCPU-minutes."]}}